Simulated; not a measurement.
{"subject": "Diffusion of one Rh adatom at a close-packed step of Fe(110)", "series": ["Adatoms at a close-packed step of Fe(110), in which the adatom changes", "Rh adatoms at a close-packed step of metals' bcc (110) faces, in which the substrate's metal changes"], "substrate": "The cell has Fe₈₀ and one adatom, in 9.91 × 10.70 Å at 90°, and is 24.0 Å high. It was cut from the bcc crystal (a = 2.861 Å in RPBE), with close-packed rows along x, and its lowest 40 atoms are held. The slab is the vicinal (5 4 1) face, whose straight steps have no kinks and lie only four or five rows apart. In RPBE the slab's moments of over 0.3 μB are all parallel. The clean slab was relaxed in each semilocal method, also from one random shake, which found nothing lower by over 0.02 eV. No other reconstruction was tried, whatever the real face does.", "method": {"RPBE": "Plane-wave PAW in the DFT code, with a cutoff of 420 eV (the middle of a smooth one), 3 × 3 k-points centred on Γ, Gaussian smearing of 0.15 eV extrapolated to zero, and a dipole correction. Spin is collinear, with a free moment. Each site and saddle is converged to 0.03 eV/Å on DFT's own forces, and each saddle's DFT curvature along its path is negative or nearly zero, unless a doubt says otherwise. Forces had an SCF tolerance of 1e-6 eV an atom, which is looser than the default. Each energy had the default, and the program's search for lower electronic states. In a magnetic slab that search keeps the order of the slab's moments.", "r²SCAN+rVV10": "Converged in the same way at its own lattice constant (-0.2%), with a cutoff of 510 eV. Its points began at RPBE's, and it had no search of its own for other sites or paths.", "search": "The learned potential PET-OMat-S v1.0.0, corrected to this case's 76 RPBE points, proposed the structures. From 20 unlike places it found 4 sites and traced 5 paths between sites, and 2 exchanges with one surface atom, of which DFT followed the lowest if it came within about 0.6 eV of the hops. Every energy here is DFT's, but which sites a saddle joins, and the stability of each point in other directions, rest on that corrected potential.", "left_out": "The energies have no zero-point or thermal part, and no spin–orbit coupling. The cell is neutral, and the surface has no defects but those named."}, "known_errors": ["Against 5 measured barriers along steps, r²SCAN+rVV10's median error is 35% (0.27 eV), and against 10 measured Ehrlich–Schwoebel barriers it is 0.15 eV (120% of their mean size), with 0.68 eV the worst. PBEsol's are 39% and 136%, and RPBE's 30% and 98%. Always guessing the median measured value would err by 18% and 0.05 eV (44%), so both miss our marks. It was noticed afterwards that one measured descent probably counts from a trap at the step's brink. Counted so, r²SCAN+rVV10's median error falls to 0.10 eV (85%), which still misses. Real steps have kinks, at which descent can be easier. On flat faces, mostly of metals, r²SCAN+rVV10's barriers have a median error of 26% against 87 measurements, which misses our mark of 20%.", "Against 26 measured adsorption energies of metal atoms, nearly all on metals, r²SCAN+rVV10's median error is 26% (0.53 eV; always guessing the measured median gives 15%), and it binds too strongly in 21. That misses our mark of 10%.", "A harder search from other starts, begun on another potential, was made for 7 random cases of this sort (1 slower one had not ended, and may do worse). It changed none of 27 barriers by over 0.03 eV, and 1 more had a value in only one of the searches. Rearranged structures are only met by chance, and it met one over 0.1 eV below the usual search's lowest in none of those cases.", "In 4 random cases at steps, one more layer with a finer k-mesh and more vacuum changed barriers by a mean of 0.02 eV (4% of their mean size) and at most 0.05 eV, and adsorption energies by a mean of 0.01 eV (1% or less of their mean size) and at most 0.01 eV. It changed one case's Ehrlich–Schwoebel barriers by more, from +0.09 to -0.06 eV by a hop, and from -0.07 to -0.16 by exchange. Wider terraces weren't tried. "], "meanings": "An adsorption energy is from the clean slab and the free atom, and is negative where the atom binds. The terrace's hop runs along the step, between the first and second rows behind the edge's own. A barrier for descending counts from the lowest site at the brink, or from the terrace's if the brink has none. An Ehrlich–Schwoebel barrier is the descent's saddle less that of the terrace's hop. In an exchange the adatom takes the place of an atom of the edge, and pushes it out to the step's foot. Exchange on the terrace and along the foot isn't covered, though on some (100) faces it is the terrace's easier move.", "doubts": ["Some of these results are doubtful; see the notes after them."], "energies_eV": {"barrier for hopping on the terrace": {"RPBE": 0.321, "r²SCAN+rVV10": 0.388}, "barrier for hopping along the step's foot": {"RPBE": 0.365, "r²SCAN+rVV10": 0.387}, "barrier for descending by a hop": {"RPBE": 1.303, "r²SCAN+rVV10": 1.633}, "Ehrlich–Schwoebel barrier, by a hop": {"RPBE": 1.159, "r²SCAN+rVV10": 1.565}, "barrier for descending by exchange": {"RPBE": 0.267, "r²SCAN+rVV10": 0.15}, "Ehrlich–Schwoebel barrier, by exchange": {"RPBE": 0.123, "r²SCAN+rVV10": 0.082}, "energy at the step's foot, from the terrace": {"RPBE": -0.454, "r²SCAN+rVV10": -0.475}, "adsorption energy at the step's foot": {"RPBE": -5.304, "r²SCAN+rVV10": -6.22}, "adsorption energy in the rearranged structure": {"RPBE": -5.375}}, "rates_per_second": {"about": "At 25, 100, 250 and 400 °C, for crossing one copy of that saddle from the site that its barrier counts from, by transition-state theory with no tunnelling or recrossing. Every method takes RPBE's prefactors, which treat the adatom alone, on a held slab, as a quantum harmonic oscillator. The prefactors haven't been checked against measurements, and an error of 0.1 eV in a barrier changes a rate 49-fold at 25 °C and 5.6-fold at 400 °C.", "hopping on the terrace": {"prefactor": "1.8e12, 1.8e12, 1.8e12, 1.8e12 (from vibrations of 1.8, 3.3 and 5.7 THz at the site, and 3.2 and 5.8 THz across the saddle)", "RPBE": "6.9e6, 8.5e7, 1.5e9, 7.2e9", "r²SCAN+rVV10": "5.1e5, 1.1e7, 3.4e8, 2.3e9"}, "hopping along the step's foot": {"prefactor": "2.1e12, 2.1e12, 2.1e12, 2.1e12 (from vibrations of 2.3, 3.4 and 4.9 THz at the site, and 3.7 and 4.8 THz across the saddle)", "RPBE": "1.4e6, 2.5e7, 6.4e8, 3.9e9", "r²SCAN+rVV10": "6.0e5, 1.2e7, 3.9e8, 2.7e9"}, "descending by a hop": {"prefactor": "2.2e12, 2.2e12, 2.2e12, 2.2e12 (from vibrations of 1.8, 3.3 and 5.7 THz at the site, and 2.9 and 5.4 THz across the saddle)", "RPBE": "2.1e-10, 5.5e-6, 6.1e-1, 3.8e2", "r²SCAN+rVV10": "5.5e-16, 1.9e-10, 4.1e-4, 1.3e0"}, "descending by exchange": {"prefactor": "1.8e12, 1.8e12, 1.8e12, 1.8e12 (assumed to be that for hopping on the terrace, so these rates may be tenfold off or more)", "note": "The barrier is under 3 kT from 400 °C in r²SCAN+rVV10. The motion is then no longer by separate hops, and the rate is only a scale.", "RPBE": "5.6e7, 4.5e8, 4.9e9, 1.8e10", "r²SCAN+rVV10": "5.4e9, 1.7e10, 6.6e10, 1.4e11"}}, "sites_and_saddles_in_RPBE": {"terrace site": {"nearest_neighbours_A": "2 Fe at 2.37, 1 Fe at 2.60, 1 Fe at 2.63", "distance_beyond_the_edge's_row_A": -3.5, "height_over_the_edge's_row_A": 1.82, "most_displaced_atom_of_the_slab": "Fe, by 0.11 Å", "adatom's_Bader_charge_e": -0.46, "adatom's_Hirshfeld_moment_muB_along_the_top_layer's": 1.05, "change_in_the_work_function_eV": -0.17, "atoms_around_the_adatom_A": "Rh 0.00 0.00 0.00; Fe 0.88 0.86 -2.02; Fe -0.85 -1.58 -1.55; Fe -1.63 0.81 -1.86; Fe 1.64 -1.47 -1.43; Fe 0.00 -0.70 -3.75; Fe 0.00 3.14 -2.31; Fe -3.30 -1.49 -1.49; Fe 3.31 0.81 -1.93; Fe 0.13 -3.81 -1.11"}, "saddle on the terrace": {"energy_over_the_terrace_site_eV": 0.321, "nearest_neighbours_A": "1 Fe at 2.32, 1 Fe at 2.33", "distance_beyond_the_edge's_row_A": -3.49, "height_over_the_edge's_row_A": 1.87, "most_displaced_atom_of_the_slab": "Fe, by 0.14 Å", "adatom's_Bader_charge_e": -0.42, "adatom's_Hirshfeld_moment_muB_along_the_top_layer's": 1.09, "change_in_the_work_function_eV": -0.17, "adatom's_rough_share_of_the_motion_along_the_path": 0.95, "atoms_around_the_adatom_A": "Rh 0.00 0.00 0.00; Fe -0.48 0.86 -2.10; Fe 0.49 -1.61 -1.61; Fe 1.98 0.77 -1.89; Fe -1.97 -1.45 -1.45; Fe -2.92 0.82 -1.98; Fe 2.93 -1.52 -1.52; Fe 1.23 -0.70 -3.79; Fe -1.26 -0.72 -3.79; Fe 1.21 3.10 -2.38; Fe -1.09 -3.78 -1.19; Fe -1.28 3.16 -2.37"}, "site at the brink": {"energy_over_the_terrace_site_eV": 0.176, "nearest_neighbours_A": "1 Fe at 2.36, 1 Fe at 2.38, 1 Fe at 2.61, 1 Fe at 2.64", "distance_beyond_the_edge's_row_A": -1.1, "height_over_the_edge's_row_A": 1.79, "most_displaced_atom_of_the_slab": "Fe, by 0.15 Å", "adatom's_Bader_charge_e": -0.5, "adatom's_Hirshfeld_moment_muB_along_the_top_layer's": 1.01, "change_in_the_work_function_eV": -0.09, "atoms_around_the_adatom_A": "Rh 0.00 0.00 0.00; Fe 0.79 0.94 -2.02; Fe -0.85 -1.55 -1.59; Fe 1.65 -1.38 -1.48; Fe -1.71 0.84 -1.83; Fe -0.10 -0.64 -3.74; Fe 3.24 0.87 -1.90; Fe -3.29 -1.42 -1.55; Fe -0.11 3.19 -2.37"}, "saddle of the descent by a hop": {"energy_over_the_terrace_site_eV": 1.48, "nearest_neighbours_A": "1 Fe at 2.30, 1 Fe at 2.32", "distance_beyond_the_edge's_row_A": 0.81, "height_over_the_edge's_row_A": 1.67, "most_displaced_atom_of_the_slab": "Fe, by 0.09 Å", "adatom's_Bader_charge_e": -0.29, "adatom's_Hirshfeld_moment_muB_along_the_top_layer's": 1.17, "change_in_the_work_function_eV": -0.11, "adatom's_rough_share_of_the_motion_along_the_path": 0.94, "atoms_around_the_adatom_A": "Rh 0.00 0.00 0.00; Fe -1.26 0.52 -1.85; Fe 1.34 0.51 -1.83; Fe 0.36 2.78 -2.13; Fe 0.27 -1.06 -3.44; Fe -3.67 0.47 -1.77; Fe -2.14 2.79 -2.16; Fe 3.75 0.45 -1.77"}, "saddle of the descent by exchange": {"energy_over_the_terrace_site_eV": 0.444, "nearest_neighbours_A": "1 Fe at 2.39, 1 Fe at 2.44, 1 Fe at 2.49, 1 Fe at 2.58", "distance_beyond_the_edge's_row_A": -0.87, "height_over_the_edge's_row_A": 1.55, "most_displaced_atom_of_the_slab": "Fe, by 0.90 Å", "adatom's_Bader_charge_e": -0.55, "adatom's_Hirshfeld_moment_muB_along_the_top_layer's": 1.08, "change_in_the_work_function_eV": -0.1, "adatom's_rough_share_of_the_motion_along_the_path": 0.22, "atoms_around_the_adatom_A": "Rh 0.00 0.00 0.00; Fe -0.57 -2.02 -1.15; Fe 1.08 1.24 -1.79; Fe -1.45 1.05 -1.72; Fe 1.90 -1.13 -1.33; Fe -2.95 -1.13 -1.37; Fe 0.14 -0.41 -3.45; Fe 3.51 1.13 -1.71; Fe 0.15 3.48 -2.17; Fe 0.93 -2.69 -3.05"}, "site at the step's foot": {"energy_over_the_terrace_site_eV": -0.454, "nearest_neighbours_A": "1 Fe at 2.41, 1 Fe at 2.50, 1 Fe at 2.53, 1 Fe at 2.65, 1 Fe at 2.76, 1 Fe at 2.84", "distance_beyond_the_edge's_row_A": 2.31, "height_over_the_edge's_row_A": -0.04, "most_displaced_atom_of_the_slab": "Fe, by 0.12 Å", "adatom's_Bader_charge_e": -0.53, "adatom's_Hirshfeld_moment_muB_along_the_top_layer's": 1.06, "change_in_the_work_function_eV": -0.01, "atoms_around_the_adatom_A": "Rh 0.00 0.00 0.00; Fe 0.66 0.77 -2.18; Fe -1.01 -1.57 -1.66; Fe -0.89 2.34 -0.36; Fe 1.49 -1.53 -1.58; Fe 1.59 2.22 -0.40; Fe -1.85 0.74 -2.02; Fe 3.12 0.74 -2.08; Fe -0.17 -0.77 -3.89; Fe -0.15 3.06 -2.57; Fe -0.14 -3.84 -1.20; Fe -3.35 2.27 -0.38; Fe -3.46 -1.53 -1.60"}, "saddle along the step's foot": {"energy_over_the_terrace_site_eV": -0.09, "nearest_neighbours_A": "2 Fe at 2.41, 1 Fe at 2.45, 1 Fe at 2.83", "distance_beyond_the_edge's_row_A": 2.28, "height_over_the_edge's_row_A": 0.01, "most_displaced_atom_of_the_slab": "Fe, by 0.15 Å", "adatom's_Bader_charge_e": -0.49, "adatom's_Hirshfeld_moment_muB_along_the_top_layer's": 1.05, "change_in_the_work_function_eV": -0.01, "adatom's_rough_share_of_the_motion_along_the_path": 0.93, "atoms_around_the_adatom_A": "Rh 0.00 0.00 0.00; Fe -0.65 0.75 -2.20; Fe 0.27 -1.64 -1.75; Fe 0.40 2.38 -0.39; Fe 1.83 0.70 -2.05; Fe -2.06 2.19 -0.42; Fe -2.19 -1.53 -1.60; Fe 2.73 -1.58 -1.62; Fe 2.86 2.26 -0.41; Fe -3.11 0.72 -2.13; Fe 1.08 -0.79 -3.93; Fe 1.11 3.03 -2.62"}, "rearranged structure": {"energy_over_the_terrace_site_eV": -0.525, "nearest_neighbours_A": "2 Fe at 2.50, 1 Fe at 2.52, 2 Fe at 2.53, 1 Fe at 2.54, 1 Fe at 2.82, 1 Fe at 2.85, 1 Fe at 2.94", "distance_beyond_the_edge's_row_A": -0.03, "height_over_the_edge's_row_A": 0.1, "most_displaced_atom_of_the_slab": "Fe, by 2.49 Å, with its neighbours 1 Fe at 2.37, 1 Fe at 2.43, 1 Rh at 2.53, 1 Fe at 2.65, 1 Fe at 2.77 Å", "adatom's_Bader_charge_e": -0.72, "adatom's_Hirshfeld_moment_muB_along_the_top_layer's": 0.87, "change_in_the_work_function_eV": -0.05, "atoms_around_the_adatom_A": "Rh 0.00 0.00 0.00; Fe 0.74 0.76 -2.26; Fe -2.50 -0.03 -0.07; Fe 2.51 -0.08 -0.08; Fe 0.80 -2.38 0.27; Fe -0.98 -1.60 -1.70; Fe -0.92 2.33 -0.45; Fe 1.60 2.28 -0.46; Fe 1.54 -1.56 -1.82; Fe -1.75 0.75 -2.24; Fe 3.22 0.73 -2.25; Fe -0.10 3.05 -2.68; Fe -0.12 -0.79 -4.01; Fe -3.39 2.25 -0.46; Fe -0.12 -3.89 -1.39; Fe -3.47 -1.57 -1.77"}}, "clean_surface": {"work_function_eV": {"RPBE": 4.31, "r²SCAN+rVV10": 4.61}, "largest_Hirshfeld_moment_of_an_atom_muB": {"RPBE": 3.01, "r²SCAN+rVV10": 3.13}}, "free_atom": {"moment_muB": {"RPBE": 3.0, "r²SCAN+rVV10": 3.0}}, "notes_on_the_results": {"doubts": ["The search in RPBE ended with a site or path that DFT hadn't converged and that might change a barrier.", "The search met a structure in which the atom has gone beneath the surface, or displaced or reacted with its atoms, and which is 0.07 eV lower in RPBE. So any barriers are those of a metastable adatom, and the barrier to that structure, which wasn't calculated, may be lower."]}, "run_times": ["r²SCAN+rVV10 relaxation of a bulk metal in the DFT code (1 atoms): 10 s on 8 vCPUs (AMD EPYC).", "r²SCAN+rVV10 relaxation of a clean slab (80 atoms): 50 s on one H100.", "RPBE relaxation of a bulk metal in the DFT code (1 atoms): 7 s on 8 vCPUs (AMD EPYC).", "RPBE relaxation of a clean slab, 2 runs (80 atoms): 13 to 34 s each on one H100.", "search for sites and paths on the learned potential PET-OMat-S v1.0.0 (81 atoms): 196 s on 8 vCPUs (Intel Xeon).", "RPBE single points that steer the search in the DFT code, 8 runs (81 atoms): 15 to 29 s each on one H100.", "search for sites and paths on the learned potential PET-OMat-S v1.0.0, corrected to the DFT points so far, 5 runs (81 atoms): 176 to 329 s each on 8 vCPUs (AMD EPYC, Intel Xeon).", "RPBE points that settle a minimum, and its search for lower states, in the DFT code, 5 runs (81 atoms): 31 to 93 s each on one H100.", "RPBE points that settle a saddle, and its search for lower states, in the DFT code, 6 runs (81 atoms): 37 to 143 s each on one H100.", "RPBE single point of a clean slab, with the search for lower states, in the DFT code (80 atoms): 22 s on one H100.", "RPBE states of a free atom in the DFT code (1 atoms): 13 s on 8 vCPUs (AMD EPYC).", "RPBE single points for the adatom's vibrations in the DFT code, 6 runs (81 atoms): 30 to 46 s each on one H100.", "r²SCAN+rVV10 single point of a clean slab, with the search for lower states, in the DFT code (80 atoms): 30 s on one H100.", "r²SCAN+rVV10 states of a free atom in the DFT code (1 atoms): 51 s on 8 vCPUs (AMD EPYC).", "r²SCAN+rVV10 points that settle a minimum, and its search for lower states, in the DFT code, 3 runs (81 atoms): 50 to 97 s each on one H100.", "r²SCAN+rVV10 points that settle a saddle, and its search for lower states, in the DFT code, 4 runs (81 atoms): 55 to 212 s each on one H100."]}